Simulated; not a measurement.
{"formula": "MgSe2O5", "space_group": "Pbcn", "property": "Seebeck coefficient against doping and temperature", "of": {"carriers": "holes"}, "method": {"name": "Boltzmann equation at a constant relaxation time, on HSE06's bands with spin–orbit coupling, as our own script fitted them to its levels and r²SCAN's", "program": "The DFT code and BoltzTraP2 26.3.1", "known_error": "In our only tests with gaps over 1 eV in r²SCAN, on three oxides and TiCoSb, whose gaps reach 2.2 eV, it fell short of all 14 measured coefficients, typically by a third. Our checks add no k-points between the lines that a note describes, so a value can occasionally be off by several times what they show, above all where many bands cross near an edge, as in a supercell."}, "notes": ["Each mass is that of one parabolic band with as many holes and the same conductivity or Seebeck coefficient.", "The values without an axis are for grains of all orientations side by side.", "While one sign of carrier conducts, the coefficient depends on how the relaxation time changes with energy, and not on its length. The second set of values has scattering in proportion to the density of states, which in doped crystals missed measurements by more, nearly always falling short, and sometimes had the wrong sign.", "The highest power factor is sought among the dopings of 10¹⁷ to 10²¹ per cm³ that give the coefficient the carriers' own sign, and leave the Fermi level within 0.5 eV of the gap.", "Doping only moves the Fermi level in the static crystal's bands, which is crude at 10²¹ per cm³. Phonon drag and polarons are left out, and whether the crystal can be so doped or so heated isn't calculated.", "The remaining notes are on the crystal's structure and ground state.", "The gap in r²SCAN is typically 20 to 30% too narrow, by our tests."], "structure": {"cell": {"a": 6.825, "b": 10.39, "c": 6.044}, "sites": [["Mg", "4c", 0, 0.0601, 0.25], ["Se", "8d", 0.1329, 0.3456, 0.0304], ["O", "4c", 0, 0.4315, 0.25], ["O", "8d", 0.1576, 0.0679, 0.5477], ["O", "8d", 0.1912, 0.2086, 0.1572]], "relaxed_in": "r²SCAN", "starting_structure": "a calculated one from the Materials Project"}, "values": {"net_doping_per_cm3": [1e+18, 1e+19, 1e+20, 1e+21], "seebeck_coefficient_microvolt_per_K": {"300 K": [548, 351, 167, 47], "600 K": [639, 441, 248, 87], "900 K": [690, 492, 296, 118]}, "seebeck_coefficient_with_scattering_by_density_of_states_microvolt_per_K": {"300 K": [499, 303, 124, 18], "600 K": [585, 387, 196, 43], "900 K": [635, 436, 242, 70]}, "seebeck_coefficient_by_axis_microvolt_per_K": {"a": {"300 K": [548, 351, 168, 59], "600 K": [647, 449, 257, 104], "900 K": [705, 506, 311, 135]}, "b": {"300 K": [546, 349, 164, 38], "600 K": [629, 431, 236, 63], "900 K": [670, 471, 274, 85]}, "c": {"300 K": [548, 351, 167, 47], "600 K": [640, 442, 249, 88], "900 K": [692, 494, 298, 120]}}, "conductivity_over_relaxation_time_1e18_per_ohm_m_s": {"300 K": [0.024, 0.24, 2.3, 19], "600 K": [0.022, 0.22, 2.2, 18], "900 K": [0.02, 0.2, 1.9, 16]}, "conductivity_over_relaxation_time_by_axis_1e18_per_ohm_m_s": {"a": {"300 K": [0.0087, 0.087, 0.85, 7.4], "600 K": [0.0082, 0.082, 0.81, 7.5], "900 K": [0.0077, 0.077, 0.76, 7.1]}, "b": {"300 K": [0.012, 0.12, 1.2, 8.8], "600 K": [0.011, 0.11, 1.0, 7.7], "900 K": [0.009, 0.09, 0.87, 6.4]}, "c": {"300 K": [0.051, 0.51, 5.0, 42], "600 K": [0.047, 0.47, 4.6, 39], "900 K": [0.042, 0.42, 4.2, 36]}}, "fermi_level_below_the_valence_band_top_eV": {"300 K": [-0.1, -0.04, 0.04, 0.21], "600 K": [-0.26, -0.14, -0.01, 0.2], "900 K": [-0.44, -0.26, -0.07, 0.17]}, "conductivity_mass_in_electron_masses": {"300 K": [1.2, 1.2, 1.2, 1.5], "600 K": [1.3, 1.3, 1.3, 1.6], "900 K": [1.4, 1.4, 1.5, 1.7]}, "seebeck_mass_in_electron_masses": {"300 K": [1.5, 1.5, 1.5, 1.6], "600 K": [1.5, 1.5, 1.6, 1.5], "900 K": [1.5, 1.5, 1.5, 1.5]}, "highest_power_factor_over_relaxation_time_1e10_W_per_m_K2_s": {"300 K": 6.7, "600 K": 17, "900 K": 25}, "doping_at_that_power_factor_per_cm3": {"300 K": 2e+20, "600 K": 4e+20, "900 K": 5e+20}, "seebeck_coefficient_at_that_power_factor_microvolt_per_K": {"300 K": 138, "600 K": 149, "900 K": 164}, "gap_of_these_bands_eV": 4.39}, "ground_state": {"method": "r²SCAN", "program": "dft", "energy_above_hull_meV_per_atom": 0, "magnetic_order": "none"}, "notes_on_the_results": {"notes": ["The bands are r²SCAN's, corrected by a fit to HSE06's own levels at 36 k-points. Near the edges the fit misses a point that is left out of it by about 1 meV, on average.", "The bands have a gap of 4.39 eV, against a gap of 3.50 eV in r²SCAN with spin–orbit coupling.", "Within 0.3 eV of their top, the valence bands have maxima at Γ (one valley) and at the zone-boundary point k = (0.5, 0, 0) (one valley, 0.23 eV lower). Here k is in the reciprocal axes of the conventional cell. Valleys with a barrier of under 15 meV between them count as one. Where two bands cross, the interpolation can make the crossing look like a valley.", "The sums count the calculated bands' states within 1.2 eV of the band edges, with BoltzTraP2's limit on the Fermi function's argument (fd._FD_XMAX) set to 60. For the second set, our script finds the mean squared velocity at each energy in bins of 0.005 meV, on up to eight randomly shifted k-meshes.", "BoltzTraP2 interpolated the bands from 205 k-points that symmetry leaves distinct, and misses further points near the edges by about 1 meV. The crystal's lattice planes lie up to 10.4 Å apart, so each k-point near a band edge was put on a line of 12 across the zone, at right angles to those planes. As a check, the sums were repeated with lines of half as many, and with a Fourier series that is smoother from one line to the next, each time with other random shifts. That changes the given tables of Seebeck coefficients and conductivities by 4% or less, with a coefficient's size taken as at least 86 μV/K and at most 500."]}, "run_times": {"this_property": ["r²SCAN+SOC single point with band energies, 6 runs (32 atoms, 24 k-points): from 18 s (bands at 2 k-points) to 69 s (bands at 53 k-points) on 16 vCPUs (AMD EPYC), summing to 4.2 min.", "Gaussian-process model of a hybrid's correction to the bands, 3 runs: 1 to 2 s each on 4 vCPUs (AMD EPYC), summing to 5 s.", "HSE06+SOC single point with band energies, 5 runs (32 atoms, 12 k-points, bands at 6 k-points, light settings): 2.0 to 2.2 min each on 32 vCPUs (AMD EPYC), summing to 10 min.", "r²SCAN+SOC single point with band energies, 2 runs (32 atoms, 24 k-points): 2.2 min (bands at 48 k-points) and 3.3 min (bands at 47 k-points) on 16 vCPUs (Intel Xeon).", "BoltzTraP2, band interpolation and Boltzmann transport, 3 runs (32 atoms, 13 bands): from 15 s (147 irreducible k-points) to 18 s (205 irreducible k-points) on 4 vCPUs (Intel Xeon), summing to 49 s.", "BoltzTraP2, band interpolation and search for valleys (32 atoms, 13 bands, 116 irreducible k-points): 3 s on 4 vCPUs (Intel Xeon).", "Together these used 8.2 vCPU-hours."]}}